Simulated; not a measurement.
{"formula": "Co2P3O10", "space_group": "P2_1/m", "property": "effective masses", "method": {"name": "r²SCAN+U without spin–orbit coupling or phonons, as the bare bands' conductivity masses, averaged over each edge's carriers at 300 K", "program": "The DFT code and BoltzTraP2 26.3.1"}, "notes": ["A carrier's mass is the harmonic mean over directions.", "The distance to the next band is the least at one k-point, among the states within 0.1 eV of the edge.", "The moments are held in their order, which a real crystal may have lost at 300 K. Another order, even of nearly the same energy, can halve or double a heavy mass.", "Values are capped at 50 mₑ. A heavier mass is only rough, and the interpolation's noise can make it far too light.", "These masses can depend strongly on the U, and with the same U two codes differed by a quarter in one of our tests. Real carriers in such a crystal may hop as small polarons, which are left out.", "The remaining notes are on the crystal's structure and ground state.", "In our tests on oxides, the gap in r²SCAN with a U missed measured ones by 0.5 eV on average, and was about as often too wide as too narrow.", "r²SCAN+U can choose the wrong magnetic order, or give one to a crystal that really has none."], "caution": "Some of these results are doubtful; see the notes after them.", "values": {"electron_mass_mₑ": 4.7, "electron_masses_by_direction_mₑ": {"along b": 1.7, "at 2° from a": 20, "at 2° from the normal to the ab plane": "over 50"}, "electron_density_of_states_mass_mₑ": 10, "effective_density_of_conduction_states_at_300_K_per_cm3": 8e+20, "distance_to_the_next_conduction_band_of_its_spin_eV": 0.0, "hole_mass_mₑ": 2.6, "hole_masses_by_direction_mₑ": {"along b": 0.86, "along c": "over 50", "normal to the bc plane": "over 50"}, "hole_density_of_states_mass_mₑ": 11, "effective_density_of_valence_states_at_300_K_per_cm3": 8.8e+20, "distance_to_the_next_valence_band_of_its_spin_eV": 0.0}, "structure": {"cell": {"a": 4.669, "b": 8.359, "c": 8.879, "beta": 98.58}, "sites": [["Co", "4f", 0.0514, 0.071, 0.3307], ["P", "2e", 0.3336, 0.25, 0.8129], ["P", "2e", 0.4751, 0.25, 0.1491], ["P", "2e", 0.6114, 0.25, 0.5399], ["O", "2e", 0.2993, 0.25, 0.4553], ["O", "2e", 0.5238, 0.25, 0.9759], ["O", "2e", 0.5956, 0.25, 0.7163], ["O", "2e", 0.7881, 0.25, 0.2346], ["O", "4f", 0.1702, 0.0977, 0.7874], ["O", "4f", 0.2266, 0.597, 0.4897], ["O", "4f", 0.3158, 0.0985, 0.1802]], "relaxed_in": "r²SCAN+U (U = 2.3 eV on Co)", "starting_structure": "a calculated one from the Alexandria database"}, "ground_state": {"method": "r²SCAN+U", "program": "dft", "energy_above_hull_meV_per_atom": 27, "magnetic_order": "antiferromagnetic", "kind_of_order_is_decided_in_this_method": false}, "notes_on_the_results": {"notes": ["Electrons: 1.73 mₑ along b, 19.6 at 2° from a and 120 at 2° from the normal to the ab plane, with a harmonic mean of 4.71. Their density-of-states mass, with all bands and valleys, is 10.1 mₑ. Two bands of one spin meet at the edge, to within 5 meV.", "Holes: 0.86 mₑ along b, 310 along c and 1300 normal to the bc plane, with a harmonic mean of 2.57. Their density-of-states mass, with all bands and valleys, is 10.7 mₑ. Two bands of one spin meet at the edge, to within 5 meV.", "The gap of these bands, 0.34 eV, is well under HSE06's, 0.80, but HSE06 can overstate the gaps of such compounds, so either may be the nearer.", "The real crystal may be a metal, without these band edges.", "The magnetic cell is twice as large as the crystal's primitive cell. That folds the bands, so the next band can be the same one, brought from another wavevector."], "on_the_method": {"known_error": "We have no test on magnets or on bands as narrow as its electrons', whose masses depend strongly on the functional and the U, and whose real carriers often hop as small polarons."}}, "run_times": {"this_property": ["r²SCAN+U single point with band energies, 8 runs (60 atoms, 60 k-points, spin-polarised): from 33 s (bands at 2 k-points) to 4.7 min (bands at 190 k-points) on 16 vCPUs (AMD EPYC), summing to 22 min.", "BoltzTraP2, band interpolation and Boltzmann transport (60 atoms, 12 bands, 404 irreducible k-points): 6 s on 4 vCPUs (AMD EPYC).", "Together these used 6.0 vCPU-hours."]}}